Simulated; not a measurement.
{"formula": "LaGaOSe2", "space_group": "Pca2_1", "property": "dielectric response", "method": {"name": "r²SCAN perturbation theory, at 0 K", "program": "dft", "known_error": "In our tests against measurements, in r²SCAN, electronic permittivities of main-group and closed-shell compounds were typically 4% too high (65 crystals), and static ones under 20 were 4% off (85, mostly measured at room temperature)."}, "notes": ["The indices and the reflectance, at normal incidence, hold well below the gap and above the vibrations, and the polarisability is by Clausius and Mossotti's relation. A single permittivity is a mean over directions, and the single index and the reflectance follow from the mean electronic permittivity. The principal indices are listed lowest first, and the birefringence is their spread.", "Tensors have x along a and y in the plane of a and b, and a Born tensor is that of the atom at its site's listed position, with a row for each direction of the field. An element's sites are numbered in the structure's order.", "The listed frequencies are harmonic, at Γ and transverse, with each degenerate set given once. Stability away from Γ wasn't calculated.", "The static permittivity is for a cell that keeps its shape, so it leaves out any part from a piezoelectric strain.", "The remaining notes are on the crystal's structure and ground state.", "The gap in r²SCAN is typically 20 to 30% too narrow, by our tests."], "caution": "Some of these results are doubtful; see the notes after them.", "values": {"static_permittivity": 15.7, "electronic_permittivity": 6.3, "ionic_permittivity": 9.36, "refractive_index": 2.51, "principal_refractive_indices": [2.462, 2.517, 2.551], "birefringence": 0.088, "reflectance_below_the_gap": 0.185, "electronic_polarisability_Å3_per_formula_unit": 16.8, "static_permittivity_tensor": [[16.2, 0, 0], [0, 14.0, 0], [0, 0, 16.8]], "electronic_permittivity_tensor": [[6.06, 0, 0], [0, 6.51, 0], [0, 0, 6.34]], "born_charges_e": [{"site": "La", "mean": 4.63, "tensor": [[4.56, 0.02, -0.01], [-0.05, 4.79, -0.04], [0.01, 0.02, 4.56]]}, {"site": "Ga", "mean": 2.54, "tensor": [[2.39, -0.32, -0.07], [0.29, 2.53, -0.29], [0.39, 0.34, 2.68]]}, {"site": "O", "mean": -3.28, "tensor": [[-3.19, -0.05, 0.08], [-0.04, -3.49, 0], [-0.01, 0.01, -3.17]]}, {"site": "Se1", "mean": -2.04, "tensor": [[-1.92, -0.29, -0.03], [-0.2, -2.25, -0.2], [0.01, -0.1, -1.95]]}, {"site": "Se2", "mean": -1.84, "tensor": [[-1.84, 0.54, 0.18], [0.21, -1.58, 0.22], [0.17, 0.4, -2.12]]}], "infrared_active_frequencies_cm-1": [45, 46, 70, 74, 81, 82, 96, 96, 100, 101, 104, 105, 107, 116, 119, 120, 122, 131, 153, 175, 188, 195, 198, 206, 212, 213, 215, 218, 236, 242, 243, 246, 259, 261, 284, 286, 293, 305, 311, 379, 447, 488], "permittivity_that_each_adds": [0.22, 0.17, 0.08, 0.66, 0.14, 0.38, 0.08, 0.25, 0.21, 0.85, 0.05, 0.66, 0.06, 0.03, 0.02, 0.0, 0.0, 0.02, 0.01, 0.01, 0.0, 0.0, 0.0, 0.01, 0.31, 0.0, 0.0, 0.44, 0.0, 0.04, 0.02, 0.0, 1.65, 1.63, 0.81, 0.01, 0.01, 0.05, 0.01, 0.0, 0.46, 0.0], "other_optical_frequencies_cm-1": [79, 81, 88, 100, 106, 116, 120, 123, 181, 209, 251, 283, 292, 384, 487], "highest_polar_longitudinal_frequency_cm-1": 502}, "structure": {"cell": {"a": 6, "b": 12.294, "c": 5.978}, "sites": [["La", "4a", 0.0025, 0.0953, 0], ["Ga", "4a", 0.0787, 0.3985, 0.4099], ["O", "4a", 0.2507, 0.9986, 0.7469], ["Se", "4a", 0.0068, 0.7795, 1.0021], ["Se", "4a", 0.0279, 0.4155, 1.0062]], "relaxed_in": "r²SCAN", "starting_structure": "a calculated one from the Materials Project"}, "ground_state": {"method": "r²SCAN", "program": "dft", "energy_above_hull_meV_per_atom": 0, "magnetic_order": "none"}, "notes_on_the_results": {"notes": ["The k-mesh may be coarse for the vibrations. It wasn't refined further, since a small error in their forces would change the static permittivity by under 4%.", "Of the 9.36 that the ions add to the mean permittivity, 1.65 comes from the vibration at 259 cm⁻¹ (kinetic energy 91% O), 1.63 from that at 261 cm⁻¹ (91% O) and 0.85 from that at 101 cm⁻¹ (73% Se, 14% Ga and 12% La). The lowest vibration that adds 0.1 or more is at 45 cm⁻¹ (41% La, 31% Se and 25% Ga), and adds 0.22. The polar vibrations' mean frequency, weighted by what each adds and taken over inverse squares, is 115 cm⁻¹.", "The lowest optical vibration's kinetic energy is 41% La, 31% Se and 25% Ga, and the highest one's 99% O."]}, "run_times": {"this_property": ["r²SCAN DFPT Γ-point phonons, permittivity and Born charges with their ground state (20 atoms, 48 k-points, further k-points of its own for the field's response): 3.5 min on 16 vCPUs (AMD EPYC)."]}}